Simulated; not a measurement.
{"formula": "Pt2IrS6", "space_group": "C2/m", "property": "relaxed structure and formation energy", "method": {"name": "r²SCAN+rVV10", "program": "dft", "known_error": "On layered crystals in our tests, it missed measured formation enthalpies by 0.08 eV per atom and volumes by 1.9% on average. Its competing phases and elements may have used any of our builds. Put on one zero, their energies agreed within 0.13 meV per atom in nine of ten, but about one magnetic run in fifty ended in another state."}, "notes": ["A learned potential took the relaxation's first steps, and DFT finished it. No distortion of lower symmetry was looked for, except any that an order of spins or orbitals brings, so the crystal may be unstable against one.", "The values with spin–orbit coupling rest on a further run, with no atom moved. All the others leave it out.", "The hull is built from a list of measured and predicted phases of these elements, in the same method. Most of those were relaxed by a learned potential and then loosely by DFT, which in a few left the potential's cell as it was.", "In our tests the cohesive energies of 22 transition metals missed by 0.4 eV per atom on average, and a compound carries its elements' errors in proportion.", "The states at the Fermi level are averaged over about 0.1 eV.", "A label such as S1 counts that element's sites, in the structure's order.", "The formation energy is relative to fcc Pt, fcc Ir and orthorhombic S₈.", "Our list of phases has no other structure of this formula, so none was compared."], "values": {"formation_energy_eV_per_atom": -0.39, "energy_above_hull_meV_per_atom": 83, "cohesive_energy_eV_per_atom": 4.65, "band_gap_eV": 0.0, "states_at_fermi_level_per_eV_per_atom": 0.45, "unenhanced_sommerfeld_coefficient_mJ_per_K2_per_mol_of_atoms": 1.05, "density_g_per_cm3": 7.46, "volume_Å3_per_atom": 19.16, "magnetic_order": "none", "formation_energy_with_spin_orbit_eV_per_atom": -0.398, "band_gap_with_spin_orbit_eV": 0.0, "states_at_fermi_level_with_spin_orbit_per_eV_per_atom": 0.44, "dimensions_of_bonding": 2, "is_polar": false, "nearest_neighbours_Å": {"Ir–S": 2.36, "Pt–S": 2.38}, "neighbours": {"Pt": "6 S (3 at 2.38, 2 at 2.39 and 1 at 2.40 Å) [PtS₆ octahedron, angles 84 to 96°]", "Ir": "6 S (2 at 2.36 and 4 at 2.37 Å) [IrS₆ octahedron, angles 84 to 96°]", "S1": "1 Ir at 2.36 Å and 2 Pt at 2.39 Å", "S2": "3 Pt (2 at 2.38 and 1 at 2.40 Å)", "S3": "2 Ir at 2.37 Å and 1 Pt at 2.38 Å"}, "shortest_distances_of_other_pairs_Å": {"Pt–Pt": 3.52, "Ir–Ir": 3.52, "Pt–Ir": 3.53}, "lowest_mixture_of_other_formulas": [{"formula": "PtS2", "space_group": "P-3m1", "share_of_atoms": 0.667, "formation_energy_eV_per_atom": -0.444, "structure_is_from": "the Materials Project"}, {"formula": "IrS2", "space_group": "Pnma", "share_of_atoms": 0.333, "formation_energy_eV_per_atom": -0.531, "structure_is_from": "the Materials Project"}], "energy_above_that_mixture_meV_per_atom": 83}, "structure": {"cell": {"a": 10.842, "b": 3.522, "c": 9.784, "beta": 112.65}, "sites": [["Pt", "4i", 0.3325, 0, 0.6666], ["Ir", "2a", 0, 0, 0], ["S", "4i", 0.008, 0, 0.2448], ["S", "4i", 0.3269, 0, 0.4193], ["S", "4i", 0.3427, 0, 0.914]], "relaxed_in": "r²SCAN+rVV10", "before_relaxation": {"source": "a calculated one from the Alexandria database", "space_group": "C2/m", "cell": {"a": 11.452, "b": 3.567, "c": 10.095, "beta": 114.53}, "sites": [["Pt", "4i", 0.3322, 0, 0.6665], ["Ir", "2a", 0, 0, 0], ["S", "4i", 0.0143, 0, 0.2419], ["S", "4i", 0.3211, 0, 0.4224], ["S", "4i", 0.3488, 0, 0.9115]]}}, "notes_on_the_results": {"notes": ["Through its 6 S, Pt shares edges with 4 Pt and 2 Ir. Through its 6 S, Ir shares edges with 4 Pt and 2 Ir.", "The strongest bonds, judged by their lengths, form layers, and the shortest contact between those is S–S at 3.47 Å.", "No lower state came from starting with parallel or opposed spins."]}, "run_times": {"relaxation_and_ground_state": ["The learned potential PET-MAD, first guess at the structure, which DFT may not use (9 atoms): 10 s on 4 vCPUs (AMD EPYC).", "r²SCAN+rVV10 single point, 4 runs (9 atoms): from 9 s (180 k-points, light settings) to 15 s (200 k-points, light settings) on 4 vCPUs (AMD EPYC), summing to 49 s.", "r²SCAN+rVV10 single point, 6 runs (spin-polarised, light settings): from 7 s (9 atoms, 180 k-points) to 14 s (18 atoms, 90 k-points) on 16 vCPUs (AMD EPYC), summing to 61 s.", "r²SCAN+rVV10 relaxation, 2 runs (9 atoms): 18 s (288 k-points, 7 steps) and 19 s (540 k-points, 4 steps) on 16 vCPUs (AMD EPYC).", "r²SCAN+rVV10 single point with band energies (9 atoms, 288 k-points, bands at 346 k-points): 11 s on 16 vCPUs (AMD EPYC).", "r²SCAN+rVV10 single point with density of states (9 atoms, 135 k-points, 1,080-point k-mesh for the density of states): 8 s on 16 vCPUs (AMD EPYC).", "r²SCAN+rVV10+SOC single point with density of states (9 atoms, 135 k-points, 1,080-point k-mesh for the density of states): 32 s on 16 vCPUs (AMD EPYC).", "Together these used 44 vCPU-minutes."]}}